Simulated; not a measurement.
{"formula": "KNaCd3O4", "space_group": "Cm", "property": "refractive index and optical absorption", "method": {"name": "r²SCAN by independent particles, moved to HSE06's gap, without excitons, local fields, phonons or spin–orbit coupling", "program": "dft", "known_error": "In our tests on 54 crystals with direct gaps over 1.2 eV, it missed the refractive index measured below the gap by 3% on average, while Abbe numbers were about a quarter too high, and absorption near the edge was often only half the measured."}, "notes": ["The onsets share the error of HSE06's gap. In our tests on 31 oxides and halides of Zn, Cd, Ga, In, Ge, Sn or Sb, HSE06's gap was nearly always narrower than the measured one, by 0.55 eV on average.", "The remaining notes are on the crystal's structure and ground state.", "The gap of an oxide of Zn, Cd, In or tetravalent Sn in r²SCAN is often half the real one."], "caution": "Some of these results are doubtful; see the notes after them.", "values": {"refractive_index_at_long_wavelengths": 2.02, "electronic_permittivity": 4.06, "refractive_index_at_589_nm": 2.31, "refractive_index_at_589_nm_by_polarisation": {"along b": 2.25, "at 21° from a": 2.28, "at 64° from c": 2.4}, "birefringence_at_long_wavelengths": 0.119, "birefringence_at_589_nm": 0.155, "abbe_number": null, "onset_of_direct_absorption_at_1_per_μm_eV": 1.76, "onset_above_band_gap_eV": 0.03, "onset_of_direct_absorption_at_10_per_μm_eV": 2.4, "direct_absorption_at_589_nm_per_μm": 6.4, "efficiency_of_an_ideal_solar_cell_0.5_μm_thick_by_direct_absorption_percent": 26.9}, "structure": {"cell": {"a": 12.471, "b": 3.63, "c": 9.003, "beta": 132.45}, "sites": [["K", "2a", 0, 0, 0], ["Na", "2a", 0.1897, 0, 0.8315], ["Cd", "2a", 0.3976, 0, 0.5898], ["Cd", "2a", 0.6371, 0, 0.4558], ["Cd", "2a", 0.8221, 0, 0.186], ["O", "2a", 0.2391, 0, 0.6358], ["O", "2a", 0.4168, 0, 0.1686], ["O", "2a", 0.6056, 0, 0.8822], ["O", "2a", 0.7958, 0, 0.3999]], "relaxed_in": "r²SCAN", "starting_structure": "a calculated one, made by putting other elements into a structure from the Materials Project or the Crystallography Open Database and relaxing it with the learned potential PET-OMat"}, "ground_state": {"method": "r²SCAN", "program": "dft", "energy_above_hull_meV_per_atom": 19, "magnetic_order": "none"}, "notes_on_the_results": {"notes": ["Every transition is moved up by 0.91 eV, which makes the least direct gap 1.73 eV, as in HSE06. That is also its band gap.", "The transition across r²SCAN's least direct gap, at Γ, is weak: its Kane energy 2|p|²/m is 0.93 eV, as a mean over polarisations. The first transition at that point whose mean Kane energy is 1 eV or more lies 0.18 eV higher.", "Some polarisation reaches 1 per μm at 1.73 eV, and at 2.05 eV all of them do, a spread of 0.31 eV. The first polarisation lies along b and the last at 21° from a, 90° apart.", "Up to 9 eV, the mean ε₂, smoothed by 0.1 eV, has peaks of 2.0 at 3.3 eV, 2.1 at 6.6 eV and 2.3 at 8.7 eV.", "Light of 589 nm lies above the direct gap, so the index there is the real part of a complex one, which we haven't tested and which can change fast with the wavelength. The mean index doesn't rise from 656 nm to 486, where it is 2.32 and 2.14, so it has no Abbe number.", "Sunlight (AM1.5G) offers 21.5 mA/cm² above the band gap of 1.73 eV, of which a film 500 nm thick on a mirror, with no reflection at its front, absorbs 20.3. With only the radiative loss of a perfect absorber with that gap, a film's efficiency would be 26.9%. That is as uncertain as the absorption near the edge.", "The shift exceeds the gap that it corrects, so the strength of the absorption near the edge is uncertain."]}, "run_times": {"this_property": ["HSE06 single point with band energies (9 atoms, 120 k-points, bands at 3 k-points): 24 s on 16 vCPUs (AMD EPYC).", "r²SCAN single point with independent-particle optics (9 atoms, 240 k-points, 82 bands, k·p interpolation between the k-points): 77 s on 4 vCPUs (Intel Xeon).", "r²SCAN single point with independent-particle optics (9 atoms, 240 k-points, 1 k-point for the optics, 13 empty bands): 40 s on 4 vCPUs (Intel Xeon).", "Together these used 14 vCPU-minutes."]}}